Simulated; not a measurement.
{"formula": "Ba3P3O10Cl", "space_group": "Pca2_1", "property": "the band gap in LAK, TASK, mTASK or HLE17, semilocal stand-ins for a hybrid", "method": {"name": "a meta-GGA made for gaps, starting from the crystal as relaxed in r²SCAN", "program": "VASP 6.6.1", "settings": {"functional": "TASK"}, "run_in": "TASK", "in_general": "Each meta-GGA is self-consistent on the ground state's structure and magnetic order, without spin–orbit coupling. Against measured gaps, our mean signed errors for s–p semiconductors and for insulators over 4.5 eV were: TASK +0.1 and −0.5 eV, mTASK +0.4 and +0.5, LAK −0.2 and −2.4, HLE17 −0.3 and −1.7, and r²SCAN −0.6 and −2.5. All were low for oxides with empty d shells, and TASK averaged −0.7 in oxides and fluorides. VASP gives the levels, and our own scripts find the band edges. Any check in GPAW calls Libxc through a wrapper of our own for LAK and HLE17, and makes some of its PAW files afresh."}, "structure": {"cell": {"a": 14.265, "b": 5.607, "c": 14.203}, "sites": [["Ba", "4a", 0.0582, 0.0126, 0], ["Ba", "4a", 0.1838, 0.5013, 0.4265], ["Ba", "4a", 0.2027, 0.9981, 0.7127], ["P", "4a", 0.0327, 0.4997, 0.6537], ["P", "4a", 0.0833, 0.5132, 0.8605], ["P", "4a", 0.1789, 0.4904, 0.1306], ["O", "4a", 0.0085, 0.5159, 0.9361], ["O", "4a", 0.0243, 0.5377, 0.7637], ["O", "4a", 0.0484, 0.2415, 0.6315], ["O", "4a", 0.0686, 0.4099, 0.1247], ["O", "4a", 0.0988, 0.6769, 0.6103], ["O", "4a", 0.1381, 0.2809, 0.8577], ["O", "4a", 0.1469, 0.731, 0.8652], ["O", "4a", 0.1864, 0.7347, 0.0854], ["O", "4a", 0.2096, 0.4855, 0.2322], ["O", "4a", 0.2219, 0.2904, 0.072], ["Cl", "4a", 0.1204, 0.9979, 0.3605]], "relaxed_in": "r²SCAN", "starting_structure": "a measured one from the Crystallography Open Database"}, "values": {"band_gap_in_TASK_in_eV": 8.16, "excess_of_the_least_direct_gap_over_the_band_gap_in_TASK_in_eV": 0}, "notes_on_the_results": {"notes": ["Band gap in TASK, by VASP, on the structure that r²SCAN gave: 8.16 eV, direct, at Γ.", "Band gap in r²SCAN itself, by our DFT code in the ground state: 6.02 eV, direct, at Γ."]}, "run_times": {"this_calculation": ["VASP, TASK ground state and band-edge search (68 atoms, 8 k-points): 59 min on 16 vCPUs (Intel Xeon)."]}}